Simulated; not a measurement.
{"formula": "Ti3Ge", "space_group": "I-4", "property": "dilute substitutional solute", "of": {"solute": "Ag"}, "method": {"name": "r²SCAN supercell, relaxed in a fixed cell and corrected for its strain", "program": "dft", "known_error": "In pure non-magnetic metals, plain r²SCAN missed 22 measured heats of solution by 0.13 eV on average and up to 0.5, 32 changes of volume by 0.6 Å³ and up to 3.8, with transition metals' the worst, and 18 bindings with a vacancy by 0.07 eV and up to 0.2, and all three heats at saturation were 0.3 to 0.7 eV too high; no compound was checked; no magnet was checked in this functional."}, "notes": ["One atom of Ag took the place of one of Ti or Ge in an antiferromagnetic supercell of 48 atoms that repeats every 10.2 Å, and the atoms were relaxed in the fixed cell. Each of four unlike sites was calculated.", "An element's sites are numbered in the order in which the structure lists them.", "The remaining notes are on the crystal's structure and ground state.", "A real form can lie above another if it is made at high pressure or temperature. DFT can also misrank two forms, as r²SCAN puts rutile above anatase, and hcp Co above bcc."], "caution": "The crystal's structure or ground state is in some doubt; see the notes after the results.", "structure": {"cell": {"a": 10.205, "c": 5.143}, "sites": [["Ti", "8g", 0.0281, 0.1449, 0.2312], ["Ti", "8g", 0.0833, 0.6073, 0.0357], ["Ti", "8g", 0.1843, 0.7172, 0.4933], ["Ge", "8g", 0.037, 0.2081, 0.7262]], "relaxed_in": "r²SCAN", "starting_structure": "a calculated one from the Materials Project"}, "values": {"heat_of_solution_from_its_element_eV": null, "heat_of_solution_at_saturation_eV": null, "change_of_volume_Å3_per_solute_atom": null}, "ground_state": {"method": "r²SCAN", "program": "dft", "energy_above_hull_meV_per_atom": 16, "magnetic_order": "antiferromagnetic", "kind_of_order_is_decided_in_this_method": false}, "notes_on_the_results": {"notes": ["With the Ag on Ti3, a check fails. It changes the moments of atoms over 5.1 Å away by up to 0.3 μB, so the supercell has left the crystal's magnetic state. So the numbers below are only as calculated, and none counts as a value.", "Its heat of solution on Ti3 is 0.82 eV, counted from fcc Ag (space group Fm-3m). That is for the growth of the host that favours the solute most, with a chemical potential, counted from the element at 0 K, of 0.00 eV for Ti, in equilibrium with elemental Ti. The heat would be 0.88 eV on Ti2, 0.92 eV on Ge and 1.53 eV on Ti1, in the growth that favours each. At saturation the heat on Ti3 is 0.95 eV, with chemical potentials, counted from the elements at 0 K, of −0.13 eV for Ag and 0.00 eV for Ti, in equilibrium with elemental Ti and solid Ti₂Ag from the Materials Project. The higher the heat at saturation, the less dissolves.", "With the Ag on Ti3, relaxing moves the nearest atoms: 3 Ge by 0.03 Å outwards on average; 7 Ti by up to 0.20 Å outwards. The Ag ends 0.12 Å off the site, and as nearest neighbours has 3 Ge at 2.61 to 2.89 Å and 8 Ti at 2.85 to 3.15 Å. By the cell's stress and the host's bulk modulus, each atom of Ag would hardly change the crystal's volume, by 0.2 Å³. The Ag itself has next to no moment. The cell has a net moment of 2.47 μB.", "On Ti2 the Ag would change the volume by +0.2 Å³, and has 2 Ge at 2.65 to 2.78 Å and 8 Ti at 2.76 to 3.18 Å. On Ge it would change the volume by +5.0 Å³, and has 9 Ti at 2.65 to 2.84 Å. On Ti1 it would change the volume by +0.8 Å³, and has 4 Ge at 2.66 to 2.77 Å and 8 Ti at 2.86 to 3.22 Å.", "No site between the atoms was calculated. Each cell was relaxed again after the Ag had been pushed 0.3 Å off its place, so that no symmetry could hold it. That gained no more than 0.02 eV. A lower form may still have been missed. Zero-point motion and the entropy of vibrations are left out.", "The remaining notes are on the crystal's structure and ground state.", "Another structure of this formula, one built by analogy in space group P4_2/n, lies 10 meV per atom below the crystal.", "The magnetic order is undecided, since the lowest states are too close to rank with confidence. DFT often gives a metal weak moments that the real one lacks, so this one's may not be real."]}, "run_times": {"this_property": ["Choice of a supercell: 2 s on 16 vCPUs (AMD EPYC).", "r²SCAN single point (16 atoms, 600 k-points, spin-polarised): 5.0 min on 16 vCPUs (AMD EPYC).", "r²SCAN single point, 14 runs (spin-polarised): from 3.5 min (48 atoms, 3×3×3 k-mesh) to 27 min (48 atoms, 200 k-points) on 16 vCPUs, summing to 2.2 h.", "r²SCAN relaxation in a fixed cell, 12 runs (48 atoms, 3×3×3 k-mesh, spin-polarised): from 4.9 min (4 steps) to 9.1 min (6 steps) on 16 vCPUs (AMD EPYC), summing to 74 min.", "Together these used 56 vCPU-hours.", "Its runs, timed or not, include those on the perfect crystal, but not any shared ones behind its elements' energies and its competing phases."]}}